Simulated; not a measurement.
{"formula": "Y2NS", "space_group": "R3m", "property": "band gap", "method": {"name": "HSE06, without phonons or spin–orbit coupling", "program": "dft", "known_error": "In our tests HSE06 left no gap in two magnets that are measured to have one of about 1 eV or more."}, "notes": ["The calculation keeps the crystal's symmetry, so it could miss a gap that needs orbitals or charges to order, or atoms to pair.", "The remaining notes are on the crystal's structure and ground state.", "r²SCAN can give a metal moments that are too large, or that the real one lacks, and can choose the wrong order."], "caution": "The crystal's structure or ground state is in some doubt; see the notes after the results.", "values": {"band_gap_eV": 0.0, "sizes_of_the_largest_moments_within_atomic_spheres_μB": {"Y": 0.16}}, "structure": {"cell": {"a": 3.601, "c": 19.24}, "sites": [["Y", "3a", 0, 0, 0], ["Y", "3a", 0, 0, 0.1965], ["N", "3a", 0, 0, 0.5917], ["S", "3a", 0, 0, 0.765]], "relaxed_in": "r²SCAN", "starting_structure": "a calculated one from the Alexandria database"}, "ground_state": {"method": "r²SCAN", "program": "dft", "energy_above_hull_meV_per_atom": 67, "band_gap_eV": 0.0, "magnetic_order": "ferromagnetic", "kind_of_order_is_decided_in_this_method": false}, "notes_on_the_results": {"notes": ["Neither spin has a gap at the Fermi level in HSE06.", "The remaining notes are on the crystal's structure and ground state.", "Another structure of this formula, one from Alexandria in space group R-3m, lies 58 meV per atom below the crystal.", "The magnetic order is undecided, since a rougher run with opposed spins, which are slight within the atomic spheres, ended near or below parallel spins and wasn't followed up."]}, "run_times": {"this_property": ["HSE06 single point (4 atoms, 256 k-points, spin-polarised): 30 s on 16 vCPUs (Intel Xeon)."]}}